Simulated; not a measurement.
{"material": "amorphous As₃₂Sb₃₁Te₃₇", "nominal_atomic_percent": {"As": 32.0, "Sb": 31.0, "Te": 37.0}, "how_its_cells_were_made": "A learned potential (a NEP) cooled 6 melts of about 99 atoms (starting temperature 1200 K) at 0.7 to 2.1 K/ps, under 0.3 GPa, and another, PET-MAD, annealed them. VASP, in r²SCAN+rVV10 without spin, then relaxed each glass's atoms and volume at 0 K. The melts were cooled under a load, which was chosen to bring six trial glasses near their measured densities. So fast a quench leaves more disorder than a real glass has, and the composition may really crystallise or unmix.", "cell": "Number 2 of 6. One cell's values scatter about the glass's.", "atoms_in_the_cell": {"As": 32, "Sb": 30, "Te": 37}, "structure": {"method": "A learned potential's quench, last relaxed in r²SCAN+rVV10 by our DFT code.", "cubic_cell_side_angstrom": 14.644, "positions_angstrom": {"As": [[9.97, 11.44, 5.31], [11.06, 14.55, 6.8], [7.25, 7.64, 1.16], [0.05, 4.31, 6.79], [4.19, 2.69, 12.72], [11.32, 12.95, 3.88], [13.65, 5.82, 8.44], [13.56, 5.37, 4.9], [13.48, 12.7, 0.92], [6.88, 4.31, 10.31], [9.04, 8.06, 4.66], [4.66, 4.6, 1.17], [10.4, 4.3, 7.62], [9.0, 14.46, 5.45], [12.79, 9.34, 8.4], [11.0, 12.13, 7.46], [11.15, 9.28, 5.14], [11.46, 3.37, 5.55], [5.02, 14.52, 6.59], [7.12, 8.09, 11.65], [8.19, 9.32, 2.73], [6.46, 2.83, 13.74], [11.41, 6.53, 7.61], [12.14, 9.22, 2.9], [4.88, 2.76, 10.36], [5.97, 2.09, 3.39], [13.28, 2.2, 6.83], [5.52, 6.43, 9.58], [6.63, 4.37, 2.62], [7.24, 7.17, 7.92], [13.31, 11.36, 7.02], [10.24, 9.93, 1.49]], "Sb": [[1.63, 14.61, 7.86], [0.96, 0.14, 12.43], [4.1, 2.4, 7.29], [3.58, 2.36, 2.24], [8.81, 8.69, 9.67], [13.56, 10.04, 10.97], [5.4, 10.22, 11.56], [4.32, 14.22, 4.1], [2.47, 10.78, 6.88], [0.36, 6.9, 14.13], [8.52, 9.0, 13.76], [0.09, 4.13, 2.79], [13.52, 11.49, 3.32], [6.16, 9.53, 7.32], [8.26, 1.91, 11.77], [9.09, 2.35, 4.69], [0.37, 0.13, 1.8], [0.43, 8.04, 7.82], [6.99, 0.49, 1.5], [3.42, 6.32, 4.89], [4.43, 10.38, 1.14], [10.01, 12.74, 10.4], [9.02, 5.6, 1.0], [12.21, 3.03, 9.18], [0.78, 11.18, 14.43], [3.95, 12.95, 8.55], [1.32, 5.14, 10.6], [4.44, 13.71, 13.09], [11.73, 0.91, 13.84], [7.45, 0.31, 7.58]], "Te": [[3.6, 5.41, 8.06], [13.8, 4.94, 12.45], [2.72, 3.22, 4.81], [10.25, 6.03, 3.53], [1.61, 9.64, 2.0], [1.95, 12.83, 4.86], [6.84, 3.14, 7.24], [13.11, 1.79, 3.17], [0.04, 12.48, 8.96], [13.1, 5.92, 1.39], [10.11, 1.07, 9.03], [4.27, 9.33, 5.08], [6.48, 11.85, 13.87], [3.39, 5.24, 12.62], [3.14, 6.54, 2.0], [2.75, 12.18, 11.36], [10.8, 10.42, 11.84], [10.55, 7.0, 13.63], [4.01, 9.03, 9.1], [3.12, 12.92, 0.92], [9.6, 1.49, 1.98], [10.7, 3.29, 12.68], [7.47, 11.95, 9.42], [9.96, 12.53, 1.72], [13.27, 9.15, 13.99], [0.28, 7.63, 4.9], [0.01, 2.14, 14.33], [1.28, 8.0, 11.0], [5.94, 0.32, 10.4], [10.71, 6.63, 10.18], [3.74, 8.87, 13.5], [7.02, 5.23, 12.84], [6.28, 5.85, 4.7], [12.96, 14.12, 11.71], [6.59, 12.8, 3.23], [9.23, 14.1, 12.91], [1.39, 1.75, 10.15]]}}, "density": {"method": "The volume that VASP's r²SCAN+rVV10 gave after the learned potential's quench.", "known_error": "It was about 4% under the measured density in 32 chalcogenide glasses and films.", "g_per_cm3": 5.7}, "thermal_conductivity": {"method": "Calculated by the harmonic theory of Allen and Feldman, in r²SCAN+rVV10 without spin, by our plane-wave PAW DFT code. That relaxed the cell's atoms again at its volume, to 0.003 eV/Å, and found its force constants by perturbation theory, at 300 eV and Γ. They were interpolated to 4×4×4 wavevectors. The long-ranged forces of the Born charges are left out in this cell, where the filled and empty levels at that k-point, which may be a defect's, lie within 0.5 eV, and the levels there are smeared by 0.05 eV. A mode's diffusivity sums its couplings to the others by the heat flux, and we gave that sum's delta function a Gaussian's standard deviation of 0.32 meV, which is four spacings of the lower half of the modes. The modes have Bose–Einstein statistics, and the structure is frozen at every temperature. Anharmonicity, the long free paths of sound waves, any electrons' heat and a film's interfaces are left out.", "known_error": "It usually reads low, and it failed its check on changes. For about 35 chalcogenide glasses and films at room temperature, it gave a median of about 0.75 of the measured value, and 0.6 to 1.15 for eight in ten. Most bulk selenides read about 0.7, as did Ge₂Sb₂Te₅, the best-measured film, while one laboratory's films and two Te-rich glasses mostly read high. It followed the changes among bulk Ge–Ga–Se glasses, but among like tellurides it did worse than assuming none. Other temperatures are unchecked, and many such glasses soften or crystallise below 600 K.", "at_300_k_w_per_m_k": 0.145, "along_x_y_and_z_at_300_k_w_per_m_k": [0.141, 0.161, 0.133], "by_temperature_w_per_m_k": {"100 K": 0.136, "150 K": 0.141, "200 K": 0.143, "250 K": 0.144, "300 K": 0.145, "400 K": 0.146, "500 K": 0.146, "600 K": 0.146}}, "notes_on_the_results": {"remarks": ["2 of the 6 melts showed Bragg peaks at first, and ended amorphous only when cooled again, faster."]}, "run_times": ["r²SCAN+rVV10 relaxation, perturbation theory and Allen–Feldman sums in our DFT code (99 atoms): 1,109 s on 16 vCPUs (AMD EPYC)."]}